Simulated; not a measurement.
{"formula": "NaBa4Ga2B8O18Br3", "space_group": "P4_2nm", "property": "orbital make-up of the electronic states", "method": {"name": "r²SCAN, with Löwdin's projections of the states", "program": "our DFT code", "known_error": "In our tests on 61 crystals, our DFT code and VASP agreed within 0.05 eV on a centre and 1 point on a share nine times in ten, but another choice of orbitals often changes a share by 10 to 60% of itself, and typically moves a centre by 0.1 eV, or by 0.3 for an early metal's d and 0.7 for a metal's p."}, "notes": ["Our DFT code projects the states on free atoms' orbitals, made orthogonal by Löwdin's method, and our own script averages over energy, so counts and shares are approximate.", "A shell's centre is the mean energy of the middle 80% of its filled states, over all its element's atoms, and its marks are the means around their 10% and 90% points. Its count includes its share of the bonds, so a formally empty shell has one too.", "What a shell has below the lowest energy that is counted, as in the 2s bands of N, O and F, is left out, so its count can be short.", "Energies are from the valence-band top, and states are counted down to −12 eV, or −17 for Ba 5p and Ga 4s. A shell may have gaps between its marks, so its centre is a mean and needn't be a level. Weight in a distant band can pull a mark far out, and the centre too.", "The shares of the highest filled and the lowest empty state are means over any states that are degenerate with them. Those within 0.3 eV can differ, since a flatter band nearby can outweigh that state.", "The empty d shell of Ba is projected on for the shares, and not for the counts.", "The d shell of Ba is wide enough to take in part of the neighbours' states, so its weight in the filled states can be too high.", "These states are calculated without spin–orbit coupling, which would split Ba 5p and Br 4p.", "The remaining notes are on the crystal's structure and ground state.", "The gap in r²SCAN is typically 20 to 30% too narrow, by our tests."], "caution": "Some of these results are doubtful; see the notes after them.", "values": {"filled_shells": {"Ba 5p": {"electrons_per_atom": 6.0, "centre_eV": -11.54, "lower_mark_eV": -11.7, "upper_mark_eV": -10.8}, "Ga 4s": {"electrons_per_atom": 0.5, "centre_eV": -7.48, "lower_mark_eV": -9.3, "upper_mark_eV": -4.5}, "Ga 4p": {"electrons_per_atom": 0.8, "centre_eV": -5.03, "lower_mark_eV": -7.9, "upper_mark_eV": -2.7}, "B 2p": {"electrons_per_atom": 1.1, "centre_eV": -6.1, "lower_mark_eV": -8.3, "upper_mark_eV": -3.7}, "O 2p": {"electrons_per_atom": 5.0, "centre_eV": -3.99, "lower_mark_eV": -8.0, "upper_mark_eV": -1.9}, "Br 4p": {"electrons_per_atom": 5.7, "centre_eV": -1.87, "lower_mark_eV": -2.8, "upper_mark_eV": -1.0}}, "shares_within_0.3_eV_of_the_valence_band_top_percent": {"Br 4p": 95, "Ba 5d": 3, "O 2p": 1, "the rest": 1}, "shares_within_0.3_eV_of_the_conduction_band_bottom_percent": {"O 2p": 6, "Ga 4s": 6, "Ba 5d": 3, "B 2p": 2, "Ga 4p": 1, "Br 4p": 1, "the rest": 81}, "shares_of_the_highest_filled_state_percent": {"Br 4p": 95, "Ba 5d": 3, "O 2p": 1, "the rest": 1}, "shares_of_the_lowest_empty_state_percent": {"Ga 4s": 6, "O 2p": 5, "B 2p": 2, "Ba 5d": 1, "Ga 4p": 1, "the rest": 86}}, "structure": {"cell": {"a": 12.259, "c": 6.899}, "sites": [["Na", "2a", 0, 0, 0.0077], ["Ba", "8d", 0.02, 0.2738, 0.3461], ["Ga", "4c", 0.2059, 0.2059, 0.8419], ["B", "4c", 0.2706, 0.2706, 0.2166], ["B", "4c", 0.3207, 0.3207, 0.5428], ["B", "8d", 0.0325, 0.7688, 0.806], ["O", "4c", 0.1997, 0.1997, 0.1075], ["O", "4c", 0.2517, 0.2517, 0.4241], ["O", "4c", 0.3053, 0.3053, 0.7472], ["O", "8d", 0.0592, 0.803, 0.9912], ["O", "8d", 0.0716, 0.2407, 0.7422], ["O", "8d", 0.1132, 0.7467, 0.6729], ["Br", "2a", 0, 0, 0.4257], ["Br", "4b", 0, 0.5, 0.077]], "relaxed_in": "r²SCAN", "starting_structure": "a calculated one from the Materials Project"}, "ground_state": {"method": "r²SCAN", "program": "our DFT code", "energy_above_hull_meV_per_atom": 0, "magnetic_order": "none"}, "notes_on_the_results": {"notes": ["The highest energy at which Ba 5p holds most of the states is −11.26 eV, and the next band begins 1.75 eV above that.", "The rest of the states lies in shells that aren't named, such as most elements' outer s, or in no orbital, as between the atoms. At the conduction-band bottom it is so large that the named shells are a poor description. Most metals' empty p shells aren't projected on, so their neighbours' counts and shares take in part of that weight."]}, "run_times": {"this_property": ["Our DFT code, r²SCAN single point with density of states, 2 runs (72 atoms, 36 k-points, 200-point k-mesh for the density of states): 5.7 to 6.7 min each on 16 vCPUs (AMD EPYC).", "Of these, the runs added for the analysis of the shells (methods run: r²SCAN) used 1.8 vCPU-hours.", "Of these, the runs added for the analysis of the band edges (methods run: r²SCAN) used 91 vCPU-minutes.", "A calculation may also rest on runs that weren't added for it."]}}